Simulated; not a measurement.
{"formula": "Pd8AlSb2", "space_group": "Immm", "property": "Mössbauer parameters", "of": {"nucleus": "121Sb"}, "method": {"name": "r²SCAN", "program": "dft", "known_error": "In our tests its isomer shifts missed 16 measured ones by 0.5 mm/s on average, and its quadrupole couplings missed 83 measured ones of various elements, three of them Sb's, by 10% in the median."}, "notes": ["The parameters are for atoms at rest. Velocities are for the γ ray of 37.13 keV. The coupling is eQVzz, for the ground level's tabulated quadrupole moment Q of −543 mb (Stone, IAEA, INDC(NDS)-0833, 2021).", "The isomer shift is against InSb, from the density at the nucleus by a straight line that is fitted to the measured shifts of 16 sites. In our tests that line put InSb itself at +0.47 mm/s, and not at zero. How well it ranks similar crystals hasn't been tested.", "Spin–orbit coupling is left out, which can move the gradients at and beside Sb. In our tests it moved some heavy elements' by next to nothing, and Bi's in Bi₂Se₃ by over half."], "caution": "Some of these results are doubtful; see the notes after them.", "structure": {"cell": {"a": 4.076, "b": 7.46, "c": 11.824}, "sites": [["Pd", "4g", 0, 0.3, 0], ["Pd", "4i", 0, 0, 0.1337], ["Pd", "8l", 0, 0.2363, 0.3387], ["Al", "2b", 0, 0.5, 0.5], ["Sb", "4j", 0.5, 0, 0.3161]], "relaxed_in": "r²SCAN", "starting_structure": "a calculated one from the Alexandria database"}, "values": {"sites": {"Sb": {"isomer_shift_mm_per_s": 1.78, "quadrupole_coupling_mm_per_s": 1.55, "Vzz_1e21_V_per_m2": -3.54, "asymmetry": 0.4, "Vzz_axis": "along b"}}}, "ground_state": {"method": "r²SCAN", "program": "dft", "energy_above_hull_meV_per_atom": 33, "magnetic_order": "none"}, "notes_on_the_results": {"notes": ["At Sb, a coarser mesh of k-points changes the quadrupole coupling by 0.12 mm/s.", "By Löwdin's projections, Sb's valence shell holds 1.54 s and 3.30 p electrons, of which the p orbital along the axis of Vzz holds 1.12 electrons, and the two across it 1.09 each on average. These counts move charge from anions to cations, so they compare only between sites with like neighbours, and to about 0.03 electron. In our tests an imbalance of under 0.2 electron followed the gradient poorly. In a few test crystals an s electron was worth about −19 mm/s of shift, and a p electron +1."]}, "run_times": {"this_property": ["r²SCAN single point with electric field gradients (11 atoms, 1,080 k-points): 17 s on 16 vCPUs (AMD EPYC).", "r²SCAN single point with electric field gradients (11 atoms, 540 k-points): 28 s on 4 vCPUs (AMD EPYC).", "r²SCAN single point (11 atoms, 540 k-points): 38 s on 4 vCPUs (AMD EPYC).", "Together these used 8.9 vCPU-minutes."]}}